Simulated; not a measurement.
{"formula": "Ca4BiSbS", "space_group": "I4mm", "property": "lattice thermal conductivity", "of": {"temperature_K": 300}, "method": {"name": "harmonic phonons by finite displacements in r²SCAN+rVV10", "program": "Our DFT code for the forces and phonopy 4.13 for the interpolation, with our own scripts for the force constants and sums", "known_error": "In our tests of r²SCAN, 11 of 136 crystals with a measured structure had an imaginary mode, and in 7 crystals whose lowest mode was at 20i to 73i cm⁻¹, VASP's lay within 9 cm⁻¹ of it."}, "notes": ["Wavevectors q are in the reciprocal axes of the conventional cell.", "The vibrations are calculated without spin–orbit coupling, which can shift them with such heavy atoms.", "The remaining notes are on the crystal's structure and ground state.", "Without spin–orbit coupling, the gap in r²SCAN+rVV10 of a compound of Pb, Bi or Po can be far wider than the real one, as it is in PbTe and Bi₂Te₃.", "With spin–orbit coupling a gap in r²SCAN+rVV10 is usually too narrow, so it needn't be nearer the real one than the gap without."], "structure": {"cell": {"a": 5.139, "c": 16.438}, "sites": [["Ca", "2a", 0, 0, 0], ["Ca", "2a", 0, 0, 0.3494], ["Ca", "4b", 0, 0.5, 0.1721], ["Bi", "2a", 0, 0, 0.8096], ["Sb", "2a", 0, 0, 0.539], ["S", "2a", 0, 0, 0.1741]], "relaxed_in": "r²SCAN+rVV10", "starting_structure": "a calculated one from the Open Quantum Materials Database"}, "values": {"conductivity_W_per_m_K": null}, "ground_state": {"method": "r²SCAN+rVV10", "program": "our DFT code", "energy_above_hull_meV_per_atom": 81, "magnetic_order": "none"}, "notes_on_the_results": {"notes": ["No conductivity was calculated, since the Boltzmann equation needs every phonon to be real.", "There are imaginary modes at 1 of the 4 wavevectors that were calculated. The lowest calculated mode is 53i cm⁻¹ at q = (1/2, 1/2, 0). It has 86% of its kinetic energy on Ca, and moves the atoms mostly perpendicular to c. Ca moves furthest. So the crystal would distort at 0 K, unless zero-point motion prevents it. Heat can make such a structure stable, which harmonic phonons can't show."]}, "run_times": {"this_property": ["Our DFT code, r²SCAN+rVV10 single point (7 atoms, 144 k-points): 13 s on 4 vCPUs (AMD EPYC).", "Our DFT code, r²SCAN+rVV10 single point, 39 runs: from 6 s (7 atoms, 144 k-points) to 26 s (14 atoms, 72 k-points) on 16 vCPUs (AMD EPYC), summing to 9.6 min.", "Our DFT code, r²SCAN DFPT permittivity and Born charges with their ground state (7 atoms, 100 k-points, 8×8×8 k-mesh for the density and further k-points of its own for the field's response): 46 s on 16 vCPUs (AMD EPYC).", "phonopy, phonon spectrum and thermal properties from given force constants (7 atoms): 3 s on 4 vCPUs (AMD EPYC).", "phonopy, phonon density of states from given force constants (7 atoms): 2 s on 4 vCPUs (AMD EPYC).", "Together these used 2.8 vCPU-hours."]}}